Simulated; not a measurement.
{"formula": "ErTc2", "space_group": "P6_3/mmc", "property": "shifts of the vibrations at Γ with pressure", "method": {"name": "harmonic modes at Γ, from force constants by perturbation theory in r²SCAN, in cells with 2% less and more volume, with the shape and atoms relaxed", "program": "Our DFT code, with our own scripts for the modes and their slopes", "known_error": "In our only test on a metal, Sb, the slope was nearly twice the measured one, while in 14 insulators without moments, half of 62 measured slopes, all under 10 cm⁻¹ per GPa, were met within 0.4."}, "notes": ["A Grüneisen parameter is −d ln ν/d ln V, and a slope is that times the frequency over the bulk modulus, both at zero pressure and 0 K.", "Under 50 cm⁻¹ neither a Grüneisen parameter nor a slope counts as a value, since a small error in the forces can change them much.", "In our tests, two codes' Grüneisen parameters differed by up to 0.15 for lines above 170 cm⁻¹, and mostly by up to 0.4 for those from 90 to 150, and none under 90 was compared. For a line near 90 cm⁻¹ that pressure softens fast, they were −5.9 and −4.4.", "In our tests on 20 non-magnetic metals in r²SCAN, 1.5 times the k-points along each axis changed the highest line's Grüneisen parameter by 3% or less in 18, and by 10 and 14% in the other two.", "The k-points can move a metal's low modes far: in our tests a denser mesh raised one by half in one metal, and made a large imaginary one real in another.", "Our tests of these vibrations against measurement had no crystal with a partly filled 4f shell in the core.", "The remaining notes are on the crystal's structure and ground state.", "Er is calculated as trivalent, with its 4f electrons held in the core, so their moment and levels are left out. Its PAW file is pslibrary's, regenerated with an added f projector that was set by agreement with VASP."], "caution": "Some of these results are doubtful; see the notes after them.", "values": {"highest_mode_slope_cm-1_per_GPa": 3.8, "highest_mode_gruneisen_parameter": 2.62, "least_gruneisen_parameter_of_modes_from_50_cm-1": -0.1, "modes": [{"frequency_cm-1": 44, "symmetry": "B2u", "allowed_in": "neither Raman nor infrared", "gruneisen_parameter": null, "slope_cm-1_per_GPa": null, "kinetic_energy_and_motion": "Tc 96%"}, {"frequency_cm-1": 57, "symmetry": "E2u", "allowed_in": "neither Raman nor infrared", "gruneisen_parameter": 1.6, "slope_cm-1_per_GPa": 0.5, "kinetic_energy_and_motion": "Er 76%, Tc 24%"}, {"frequency_cm-1": 78, "symmetry": "E2g", "allowed_in": "Raman", "gruneisen_parameter": 3.1, "slope_cm-1_per_GPa": 1.3, "kinetic_energy_and_motion": "Tc 99%"}, {"frequency_cm-1": 99, "symmetry": "E1u", "allowed_in": "infrared", "gruneisen_parameter": 3.7, "slope_cm-1_per_GPa": 2.0, "kinetic_energy_and_motion": "Tc 77%, Er 23%"}, {"frequency_cm-1": 104, "symmetry": "E2g", "allowed_in": "Raman", "gruneisen_parameter": 2.1, "slope_cm-1_per_GPa": 1.2, "kinetic_energy_and_motion": "Er 58%, Tc 42%"}, {"frequency_cm-1": 109, "symmetry": "B1g", "allowed_in": "neither Raman nor infrared", "gruneisen_parameter": 1.3, "slope_cm-1_per_GPa": 0.8, "kinetic_energy_and_motion": "Er 99%"}, {"frequency_cm-1": 126, "symmetry": "A2u", "allowed_in": "infrared", "gruneisen_parameter": 1.8, "slope_cm-1_per_GPa": 1.2, "kinetic_energy_and_motion": "Tc 51%, Er 49%"}, {"frequency_cm-1": 130, "symmetry": "A1g", "allowed_in": "Raman", "gruneisen_parameter": 1.1, "slope_cm-1_per_GPa": 0.8, "kinetic_energy_and_motion": "Er 100%"}, {"frequency_cm-1": 131, "symmetry": "E1g", "allowed_in": "Raman", "gruneisen_parameter": 0.9, "slope_cm-1_per_GPa": 0.7, "kinetic_energy_and_motion": "Er 85%, Tc 15%"}, {"frequency_cm-1": 133, "symmetry": "B2u", "allowed_in": "neither Raman nor infrared", "gruneisen_parameter": 1.5, "slope_cm-1_per_GPa": 1.1, "kinetic_energy_and_motion": "Er 95%"}, {"frequency_cm-1": 145, "symmetry": "E1g", "allowed_in": "Raman", "gruneisen_parameter": 1.7, "slope_cm-1_per_GPa": 1.3, "kinetic_energy_and_motion": "Tc 85%, Er 15%"}, {"frequency_cm-1": 161, "symmetry": "E2u", "allowed_in": "neither Raman nor infrared", "gruneisen_parameter": 0.6, "slope_cm-1_per_GPa": 0.5, "kinetic_energy_and_motion": "Tc 81%, Er 19%"}, {"frequency_cm-1": 161, "symmetry": "E1u", "allowed_in": "infrared", "gruneisen_parameter": 1.6, "slope_cm-1_per_GPa": 1.4, "kinetic_energy_and_motion": "Tc 78%, Er 22%"}, {"frequency_cm-1": 163, "symmetry": "B1g", "allowed_in": "neither Raman nor infrared", "gruneisen_parameter": 1.9, "slope_cm-1_per_GPa": 1.7, "kinetic_energy_and_motion": "Tc 99%"}, {"frequency_cm-1": 168, "symmetry": "B1u", "allowed_in": "neither Raman nor infrared", "gruneisen_parameter": -0.1, "slope_cm-1_per_GPa": -0.1, "kinetic_energy_and_motion": "Tc 100%"}, {"frequency_cm-1": 169, "symmetry": "E1u", "allowed_in": "infrared", "gruneisen_parameter": 2.2, "slope_cm-1_per_GPa": 2.0, "kinetic_energy_and_motion": "Tc 92%"}, {"frequency_cm-1": 171, "symmetry": "E2g", "allowed_in": "Raman", "gruneisen_parameter": 2.22, "slope_cm-1_per_GPa": 2.1, "kinetic_energy_and_motion": "Tc 59%, Er 41%"}, {"frequency_cm-1": 172, "symmetry": "E2u", "allowed_in": "neither Raman nor infrared", "gruneisen_parameter": 1.88, "slope_cm-1_per_GPa": 1.8, "kinetic_energy_and_motion": "Tc 96%"}, {"frequency_cm-1": 181, "symmetry": "A2g", "allowed_in": "neither Raman nor infrared", "gruneisen_parameter": 0.25, "slope_cm-1_per_GPa": 0.2, "kinetic_energy_and_motion": "Tc 100%"}, {"frequency_cm-1": 206, "symmetry": "A2u", "allowed_in": "infrared", "gruneisen_parameter": 2.82, "slope_cm-1_per_GPa": 3.2, "kinetic_energy_and_motion": "Tc 95%"}, {"frequency_cm-1": 247, "symmetry": "A1g", "allowed_in": "Raman", "gruneisen_parameter": 2.7, "slope_cm-1_per_GPa": 3.6, "kinetic_energy_and_motion": "Tc 100%"}, {"frequency_cm-1": 265, "symmetry": "B2u", "allowed_in": "neither Raman nor infrared", "gruneisen_parameter": 2.62, "slope_cm-1_per_GPa": 3.8, "kinetic_energy_and_motion": "Tc 99%"}], "bulk_modulus_GPa": 183, "percent_change_of_axes_for_1_percent_of_volume": {"a": 0.33, "c": 0.35}}, "structure": {"cell": {"a": 5.314, "c": 8.801}, "sites": [["Er", "4f", "1/3", "2/3", 0.0629], ["Tc", "2a", 0, 0, 0], ["Tc", "6h", 0.8285, 0.657, 0.25]], "relaxed_in": "r²SCAN", "starting_structure": "a calculated one from the Materials Project"}, "ground_state": {"method": "r²SCAN", "program": "our DFT code", "energy_above_hull_meV_per_atom": 0, "magnetic_order_without_4f_moments": "none"}, "notes_on_the_results": {"notes": ["In frozen waves, with the same functional and other k-points, the mode nearest to the one at 44 cm⁻¹ lies at 57, so that frequency is doubtful.", "The line at 44 cm⁻¹ would turn imaginary within the range of volume, so its slope holds only close to the relaxed crystal.", "If it's really a metal, free electrons largely hide the infrared lines.", "Its harmonic spectrum, by frozen waves, has a mode of 61i cm⁻¹ at M, so the crystal may distort at 0 K, and all of this is for the undistorted structure."]}, "run_times": {"this_property": ["Our DFT code, r²SCAN relaxation in a fixed cell, 7 runs (12 atoms, 600 k-points): from 6 s (1 step) to 27 s (3 steps) on 16 vCPUs, summing to 2.0 min.", "Our DFT code, r²SCAN DFPT Γ-point phonons with their ground state, 3 runs (12 atoms, 600 k-points): 23 to 45 min each on 16 vCPUs (Intel Xeon), summing to 1.7 h.", "Together these used 28 vCPU-hours."]}}